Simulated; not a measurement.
{"material": "amorphous Ge₃₆Sb₃₂Te₃₂", "family": "selector and phase-change alloys", "design": {"base": "Ge", "second": "Sb", "second_percent": 32, "third": "Te", "third_percent": 32, "fourth": null, "fourth_percent": 0}, "nominal_atomic_percent": {"Ge": 36.0, "Sb": 32.0, "Te": 32.0}, "method": "A learned potential (a NEP) cooled 6 melts of about 100 atoms (starting temperature 1200 K) at 0.7 K/ps, under 0.3 GPa, and another, PET-MAD, annealed them. r²SCAN+rVV10 then relaxed each glass's atoms and volume at 0 K. The melts were cooled under a load, which was chosen to bring six trial glasses near their measured densities. So fast a quench leaves more disorder than a real glass has, and the composition may really crystallise or unmix. The cells were relaxed in r²SCAN+rVV10 at one k-point, without spin, first by VASP and then more tightly by our DFT code, which moved a cell's atoms by up to 1.09 Å. The density, the neighbours, the spectrum and HSE06's levels are our DFT code's, of the cells as it left them. The moduli, the formation energy and any dielectric constant are VASP's, of the cells as VASP had left them. A cell counts as relaxed if no force is over 0.15 eV/Å. A learned potential proposes how the ions follow a strain or a field, and directions in which it slides are pinned. That can leave one cell's modulus a fifth too high. The moduli are Voigt's averages, an upper bound. Neighbours are counted within 0.4 Å of the sum of their covalent radii but not across four-membered rings, and their means are over the atoms. The mean bond length averages each kind of bond's median. The formation energy is from the elements' crystals and molecules, whose runs had their own cutoff and k-meshes, with no correction. The electrons' responses are plain r²SCAN's. The spectrum is our DFT code's, of independent electrons on a 2×2×2 mesh, with the empty bands raised by HSE06's shift. Tauc's line is fitted where α is 100,000 to 400,000 per cm. The index is at 1550 nm, from that spectrum alone. The index leaves out the defects' absorption, below the Tauc gap or under 0.25 eV in r²SCAN. A nearly gapless cell's index can be a fifth from the others'. In plain r²SCAN the mean gap of the cells is 0.38 eV at Γ, but 0.11 eV on the spectrum's mesh, so a gap at Γ can overstate a cell's band gap.", "check_against_measurements": {"summary": "Against measurements on chalcogenide films and glasses, this method's mean error, and its root-mean-square error in a change, were: density 3% low and 4% (32 cases, and 1 with no value); Young's modulus 14% low and 20% (32 cases); index 7% high and 11% (18 cases); dielectric constant κ 4% high and 24% (8 cases, and 2 with no value); Tauc gap 22% low and 29% (27 cases). Over amorphous materials of all sorts, they were 1% high and 2% for 50 bond lengths, and 1% high and 13% for 53 coordination numbers. Between like materials the Tauc gap did no better than predicting no change. There were too few cases to judge dielectric constant κ. No formation energy or thermal conductivity was compared. The check didn't have our DFT code's relaxation, spectra and levels, so the errors with those are untested.", "properties": {"density": {"bar": "met", "least_change_taken_as_resolved": "10%"}, "Young's modulus": {"bar": "missed, with an error in a change of 20%, against a bar of 13% and 44% for predicting no change", "least_change_taken_as_resolved": "22%"}, "refractive index": {"bar": "missed, with an error in a change of 11%, against a bar of 3.5% and 22% for predicting no change", "least_change_taken_as_resolved": "13%"}, "mean bond length": {"bar": "missed, with an error in a change of 2.7% among films, against a bar of 2% and 22% for predicting no change", "least_change_taken_as_resolved": "4%"}, "mean coordination number": {"bar": "missed, with an error in a change of 13% (15% among films), against a bar of 10% and 69% for predicting no change", "least_change_taken_as_resolved": "17%"}}, "failed": {"Tauc gap, between like materials": "an error in a change of 29%, against a bar of 9% and 24% for predicting no change"}}, "density_g_per_cm3": {"mean": 5.694, "standard_error": 0.018, "cells": 6}, "youngs_modulus_gpa": null, "refractive_index": {"mean": 5.119, "standard_error": 0.041, "cells": 6}, "tauc_gap_ev": {"mean": 0.272, "standard_error": 0.051, "cells": 6}, "mean_coordination": {"mean": 3.103, "standard_error": 0.015, "cells": 6}, "mean_bond_length_angstrom": {"mean": 2.708, "standard_error": 0.003, "cells": 6}, "formation_energy_ev_per_atom": {"mean": 0.094, "standard_error": 0.001, "cells": 6}, "reuss_lower_bound_on_youngs_modulus_gpa": null, "neighbours": {"Ge": {"Ge": {"number": 1.37, "median_distance_angstrom": 2.489}, "Sb": {"number": 1.134, "median_distance_angstrom": 2.699}, "Te": {"number": 1.306, "median_distance_angstrom": 2.662}}, "Sb": {"Ge": {"number": 1.276, "median_distance_angstrom": 2.699}, "Sb": {"number": 1.177, "median_distance_angstrom": 2.907}, "Te": {"number": 0.74, "median_distance_angstrom": 2.883}}, "Te": {"Ge": {"number": 1.469, "median_distance_angstrom": 2.662}, "Sb": {"number": 0.74, "median_distance_angstrom": 2.883}}}, "spectrum": {"note": "Near and below the gap it includes the defect states that so fast a quench leaves. There one cell's transition can dominate, and so coarse a mesh can exaggerate it. Points that those lowest transitions dominate are left out.", "photon_energy_ev": [0.8, 1.3, 1.8, 2.3, 2.8, 3.3], "epsilon_2": [13.48, 16.585, 18.895, 20.179, 19.739, 18.097]}, "each_cells_hse06_gap_between_levels_at_gamma_ev": [0.473, 0.587, 0.57, 0.566, 0.547, 0.513], "hse06_shift_of_the_spectrum_ev": 0.215, "each_cells_refractive_index": [5.191, 5.226, 5.105, 4.969, 5.047, 5.192], "notes_on_the_results": {"why_null": "Values of youngs_modulus_gpa and reuss_lower_bound_on_youngs_modulus_gpa that aren't known to be sound are left out.", "remarks": ["Cell 1 gave no response to a field. As VASP had left it, its gap in r²SCAN is under 0.25 eV, which is too narrow for a finite field.", "Cell 2 gave no response to a field. The electrons didn't reach self-consistency.", "Cell 3 gave no response to a field. As VASP had left it, its gap in r²SCAN is under 0.25 eV, which is too narrow for a finite field.", "Cell 4 gave no response to a field. As VASP had left it, its gap in r²SCAN is under 0.25 eV, which is too narrow for a finite field.", "HSE06's highest filled and lowest empty levels at Γ may be a defect's.", "HSE06's shift is how much further apart it puts the six levels on each side of the gap, on average, than r²SCAN does.", "Tauc's line is fitted to the cells' mean r²SCAN spectrum of independent electrons, raised by HSE06's shift, where α is 100,000 to 400,000 cm⁻¹.", "The cells that have a spectrum have a mean density of 5.694 g/cm³.", "These cells' mean spectrum absorbs at the index's wavelength (α is about 100,000 cm⁻¹), so that figure is the real part."]}, "run_times": ["melt and quench on a learned NEP in LAMMPS, and an anneal on PET-MAD-S 1.6, 6 runs (100 atoms): 1,109 to 1,260 s each on 4 vCPUs (AMD EPYC).", "r²SCAN+rVV10 relaxation in our DFT code, 6 runs (100 atoms): 81 to 241 s each on 8 vCPUs (AMD EPYC).", "r²SCAN optical spectrum and HSE06 levels in our DFT code, 6 runs (100 atoms): 104 to 249 s each on 16 vCPUs (AMD EPYC, Intel Xeon)."]}